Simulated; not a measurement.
{"material": "amorphous Ge₃₉S₆₁", "nominal_atomic_percent": {"Ge": 39.0, "S": 61.0}, "how_its_cells_were_made": "A learned potential (a NEP) cooled 6 melts of about 100 atoms (starting temperature 1200 K) at 0.7 K/ps, under 0.3 GPa, and another, PET-MAD, annealed them. VASP, in r²SCAN+rVV10 without spin, then relaxed each glass's atoms and volume at 0 K. The melts were cooled under a load, which was chosen to bring six trial glasses near their measured densities. So fast a quench leaves more disorder than a real glass has, and the composition may really crystallise or unmix.", "cell": "Number 5 of 6. One cell's values scatter about the glass's.", "atoms_in_the_cell": {"Ge": 39, "S": 61}, "structure": {"method": "A learned potential's quench, last relaxed in r²SCAN+rVV10 by our DFT code.", "cubic_cell_side_angstrom": 13.691, "positions_angstrom": {"Ge": [[2.45, 7.82, 8.28], [5.93, 13.55, 0.26], [8.16, 5.93, 6.27], [8.04, 13.11, 11.3], [11.66, 12.89, 10.88], [9.6, 1.61, 4.79], [5.69, 3.44, 2.96], [3.31, 1.68, 8.31], [3.04, 8.69, 3.47], [11.04, 4.95, 12.59], [6.76, 10.46, 9.48], [11.23, 8.97, 0.31], [1.17, 11.87, 3.27], [1.29, 1.24, 5.3], [3.33, 13.32, 3.02], [12.32, 1.74, 13.06], [9.4, 2.78, 1.38], [8.87, 9.89, 2.68], [0.15, 10.43, 11.97], [13.18, 7.03, 10.7], [0.71, 8.68, 5.31], [10.6, 6.46, 6.63], [5.05, 6.41, 2.16], [6.36, 2.25, 6.52], [1.56, 2.14, 1.06], [7.9, 6.21, 0.25], [3.23, 4.79, 6.35], [5.03, 5.56, 12.49], [7.06, 10.43, 13.06], [1.44, 12.89, 9.98], [9.72, 8.68, 9.06], [12.55, 1.25, 3.06], [3.41, 9.91, 9.69], [9.4, 5.38, 9.51], [11.57, 7.86, 3.73], [6.97, 12.68, 3.65], [3.27, 5.04, 10.21], [8.46, 3.49, 7.29], [1.07, 8.18, 0.69]], "S": [[8.57, 10.52, 8.28], [10.19, 2.05, 6.85], [5.09, 7.94, 3.76], [7.63, 13.53, 1.74], [2.99, 0.83, 10.31], [7.03, 1.11, 12.45], [3.28, 4.15, 12.24], [11.9, 2.71, 1.42], [9.32, 7.95, 3.7], [4.68, 7.3, 0.14], [1.22, 8.51, 11.63], [5.47, 3.99, 5.36], [1.51, 7.1, 3.9], [4.24, 3.73, 8.57], [0.27, 0.11, 1.8], [6.83, 4.4, 12.86], [10.85, 8.61, 7.07], [11.35, 5.23, 8.45], [11.66, 13.33, 13.08], [9.37, 3.46, 3.67], [2.49, 10.08, 5.15], [6.79, 9.06, 11.32], [9.76, 6.38, 11.48], [12.07, 6.06, 4.94], [5.15, 9.91, 8.11], [2.77, 9.69, 1.54], [4.03, 6.83, 6.99], [10.85, 2.86, 11.8], [13.14, 0.27, 9.62], [10.81, 0.03, 3.76], [1.31, 2.0, 7.4], [9.76, 13.68, 9.98], [7.98, 6.78, 8.49], [13.33, 10.18, 0.43], [0.73, 2.11, 12.59], [10.66, 10.72, 1.8], [1.92, 11.41, 8.47], [4.09, 0.86, 1.14], [0.36, 8.06, 7.37], [6.3, 12.56, 10.08], [8.36, 3.42, 9.55], [4.85, 6.55, 10.47], [12.64, 9.72, 4.43], [7.55, 0.58, 5.25], [7.06, 5.52, 2.52], [3.74, 4.66, 2.41], [0.53, 12.9, 5.29], [7.16, 9.35, 1.33], [1.53, 12.13, 12.08], [8.27, 11.1, 4.47], [13.43, 2.68, 4.48], [13.13, 5.66, 12.63], [5.16, 11.61, 13.3], [8.88, 11.64, 12.73], [3.17, 1.59, 4.19], [9.95, 5.08, 0.9], [4.94, 11.98, 3.9], [4.92, 0.64, 7.18], [1.4, 5.84, 9.34], [12.27, 7.34, 1.73], [12.0, 10.66, 10.72]]}}, "density": {"method": "The volume that VASP's r²SCAN+rVV10 gave after the learned potential's quench.", "known_error": "It was about 4% under the measured density in 32 chalcogenide glasses and films.", "g_per_cm3": 3.1}, "thermal_conductivity": {"method": "Calculated by the harmonic theory of Allen and Feldman, in r²SCAN+rVV10 without spin, by our plane-wave PAW DFT code. That relaxed the cell's atoms again at its volume, to 0.003 eV/Å, and found its force constants by perturbation theory, at 300 eV and Γ. They were interpolated to 4×4×4 wavevectors, with the long-ranged forces of the Born charges. A mode's diffusivity sums its couplings to the others by the heat flux, and we gave that sum's delta function a Gaussian's standard deviation of 0.58 meV, which is four spacings of the lower half of the modes. The modes have Bose–Einstein statistics, and the structure is frozen at every temperature. Anharmonicity, the long free paths of sound waves, any electrons' heat and a film's interfaces are left out.", "known_error": "It usually reads low, and it failed its check on changes. For about 35 chalcogenide glasses and films at room temperature, it gave a median of about 0.75 of the measured value, and 0.6 to 1.15 for eight in ten. Most bulk selenides read about 0.7, as did Ge₂Sb₂Te₅, the best-measured film, while one laboratory's films and two Te-rich glasses mostly read high. It followed the changes among bulk Ge–Ga–Se glasses, but among like tellurides it did worse than assuming none. Other temperatures are unchecked, and many such glasses soften or crystallise below 600 K.", "at_300_k_w_per_m_k": 0.238, "along_x_y_and_z_at_300_k_w_per_m_k": [0.266, 0.2, 0.248], "by_temperature_w_per_m_k": {"100 K": 0.189, "150 K": 0.213, "200 K": 0.226, "250 K": 0.233, "300 K": 0.238, "400 K": 0.243, "500 K": 0.246, "600 K": 0.247}}, "dielectric_response": {"method": "Perturbation theory in r²SCAN+rVV10 by our DFT code, on one shifted k-point, with the ions' part from the harmonic modes at Γ. One soft mode can dominate that part in a cell.", "known_error": "These weren't checked against measurements, and defect levels in a quenched cell's gap can inflate them. In 99 chalcogenide cells the electronic constant was a median 6% above that of a method in VASP, and the static one 9%.", "electronic_dielectric_constant": 5.79, "static_dielectric_constant": 9.76, "mean_born_charges_e": {"Ge": 2.46, "S": -1.57}}, "run_times": ["r²SCAN+rVV10 relaxation, perturbation theory with a field and Allen–Feldman sums in our DFT code (100 atoms): 522 s on 16 vCPUs (AMD EPYC)."]}